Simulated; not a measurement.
{"formula": "PtTe2F", "space_group": "C2/m", "property": "Bader charges", "method": {"name": "r²SCAN+rVV10, with Bader's analysis of the density", "program": "our DFT code", "known_error": "In our tests on over 100 crystals, our DFT code's and VASP's mean charges of an element differed by 0.01 e in the median, and by about 0.3 e at most, in perchlorates, where our DFT code's match a calculation with all the electrons."}, "notes": ["Sites are numbered by element in the order of the structure's list, and are given only where an element's atoms differ by 0.05 e or more.", "A Bader charge is not an oxidation state: in a salt it's usually smaller, and in an alloy it also counts how the atoms share the space.", "Our own script averages the atoms' charges, and gives any maximum of the density on a bond between two like atoms of a non-metal or metalloid to those atoms.", "The values leave out spin–orbit coupling.", "The remaining notes are on the crystal's structure and ground state.", "The ground state's two gaps alone don't show whether spin–orbit coupling has inverted the bands.", "Without spin–orbit coupling, a narrow gap in r²SCAN+rVV10 of a compound of Sb, Te, Hg or Tl can be too wide as well as too narrow.", "With spin–orbit coupling a gap in r²SCAN+rVV10 is usually too narrow, unless the bands are inverted, so it needn't be nearer the real one than the gap without."], "structure": {"cell": {"a": 13.099, "b": 3.953, "c": 7.164, "beta": 103.14}, "sites": [["Pt", "2a", 0, 0, 0], ["Pt", "2d", 0, 0.5, 0.5], ["Te", "4i", 0.1018, 0, 0.3736], ["Te", "4i", 0.3902, 0, 0.1065], ["F", "4i", 0.2744, 0, 0.8606]], "relaxed_in": "r²SCAN+rVV10", "starting_structure": "a calculated one from the Alexandria database"}, "values": {"mean_charges_e": {"Pt": -0.52, "Te": 0.63, "F": -0.74}, "charges_of_unlike_sites_e": {"Te1": 0.32, "Te2": 0.94}, "mean_basin_volumes_Å3": {"Pt": 21.6, "Te": 27.1, "F": 14.5}}, "ground_state": {"method": "r²SCAN+rVV10", "program": "our DFT code", "energy_above_hull_meV_per_atom": 94, "magnetic_order": "none"}, "run_times": {"this_property": ["Our DFT code, r²SCAN+rVV10 single point with Bader charges (8 atoms, 225 k-points): 31 s on 4 vCPUs (AMD EPYC)."]}}